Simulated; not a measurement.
{"material": "amorphous SiO₂/largely crystalline HfO₂ with an oxide layer of 75% Sm and 25% P", "family": "dipole layers between amorphous silica and largely crystalline hafnia", "design": {"dopant": "Sm", "codopant": "P", "share": 25}, "added_cations_1e14_per_cm2": {"P": 1.81, "Sm": 5.44}, "method": "Learned potentials made this structure. NEP89 quenched the two films, and PET-MAD relaxed them, and then, with every mass set to 25 u, melted the middle of the stack at 5000 K, held it at 3200 K for 4.5 ps, cooled it to 1400 K in 9 ps and then to 100 K, and relaxed it. r²SCAN in our DFT code at 500 eV (PAW, Γ point, dipole correction) then relaxed it for up to 12 steps, towards 0.12 eV/Å. Atoms tagged 0 stayed where the potentials put them, and those tagged 2 moved as one body. The undoped stacks' and crystalline oxides' values were calculated beforehand in our DFT code, with the same PAW files. A threshold shift is the vacuum step of a blank, which is the same stack with a layer of HfO₂, less this stack's. The learned potential is poor for open 4f shells, so it melted Y in place of Sm, and only the DFT relaxation tells the two apart. There Sm is trivalent, with its 4f electrons held in the core, so their levels are left out of the gap. In trials with P alone, no chain of bonds joined the silica to the hafnia in 3 of 16 cells. The shift of such a cell is that of two separate faces with the oxide between them, and not of a bonded gate stack.", "check_against_measurements": "This method missed its check: for six elements, differences between mean shifts were 0.32 V off, where 0.25 was allowed and predicting no change gives 0.44. That supports a large change's direction, and not its size. The other quantities are unchecked. No measured shift was compared for P. No measured shift was compared for Sm.", "limits": "There is no silicon channel, gate metal or fixed charge, and the layer was put at the interface by hand. The potentials have no explicit long-range electrostatics. PET-MAD's energies favour large dipoles more than r²SCAN's do, so it probably exaggerates differences between layers. The slab's free faces can set its gap. The melt's height is fixed by an assumed volume for each oxide, which the added thickness mostly repeats.", "note": "This is one small glass. Its step scatters from glass to glass by 0.6 to 1.2 V, depending on the layer, so only the mean of many is a prediction. A state's shares are as our DFT code divides it among the atoms, and another division would give other shares.", "caution": "Some of these results are doubtful; see the notes after them.", "zero_of_the_shifts": "The blank only adds HfO₂ to HfO₂, which should shift nothing, yet its vacuum step lies 0.26 ± 0.05 V from that of the stack with no layer, for an unknown cause. So the zero of these shifts is unsure by about that much, and those from the blank were mostly more negative than the measured ones.", "threshold_shift_of_all_cells_V": {"mean": -0.531, "standard_error": 0.08, "cells": 126, "mean_from_the_stack_with_no_layer": -0.278}, "r2SCAN": {"vacuum_step_hafnia_less_silica_eV": -0.881, "slab_gap_eV": 4.036, "highest_filled_state_shares": {"Si": 0.0, "O": 0.94, "Hf": 0.05, "Sm": 0.01, "P": 0.0}, "lowest_empty_state_shares": {"Si": 0.0, "O": 0.4, "Hf": 0.58, "Sm": 0.02, "P": 0.0}, "threshold_shift_V": -0.647, "largest_force_left_eV_per_angstrom": 0.491, "dopants": {"P": {"effective_coordination_number": 3.93, "oxygen_bond_angstrom": 1.538, "share_of_its_oxygens_on_Si": 0.25, "share_of_its_oxygens_on_Hf": 0.25}, "Sm": {"effective_coordination_number": 5.06, "oxygen_bond_angstrom": 2.283, "share_of_its_oxygens_on_Si": 0.3, "share_of_its_oxygens_on_Hf": 0.56}}, "Si_O_Si_bridges": 44, "oxygens_on_one_Si": 8, "O_O_bonds": 0}, "structure_from_the_learned_potentials": {"cell_angstrom": [10.5, 10.5, 30.0], "elements": "Si O O O O O O O O O Si O Si O O Si Si Si O O O O Si O O O O O Si O O Si O O O Si Si O O O O O O O O Si O Si O O Si Si Si O Si Si Si Si O O Si O O Si O O O Si O O Si O O O Hf Hf Hf O O Hf Hf O O O O Hf O O O Hf O O Hf O O O Hf O O Hf Hf Hf O Hf O O O O Hf O Hf O O O Hf Hf O O O O Hf O Hf O Hf O O O O Hf O O O O O O O Hf O O O O Hf Hf O O Sm O Sm O P O Sm Sm Sm O O P O O O Sm O O O O", "tags": "1011111110001011000010010010010011111100010010001011111110001100110001112112111111112222111212121212212112212222211121222121221212221121112112221111111111111111111111", "positions_angstrom": [[5.645, 4.793, 12.278], [1.604, 3.578, 8.79], [8.945, 1.573, 9.906], [0.376, 2.924, 10.97], [7.214, 5.136, 12.032], [8.067, 9.6, 9.911], [7.73, 10.078, 12.455], [4.839, 5.489, 11.076], [5.557, 9.625, 10.877], [5.848, 6.997, 9.153], [1.526, 3.075, 7.257], [8.261, 9.441, 5.526], [9.188, 10.308, 13.142], [1.726, 1.472, 7.192], [9.425, 6.349, 12.343], [1.146, 8.321, 13.499], [8.939, 3.014, 6.172], [4.393, 4.19, 7.199], [9.164, 0.213, 7.649], [5.529, 4.785, 6.141], [4.468, 1.421, 10.338], [5.599, 0.946, 6.355], [9.341, 0.075, 6.032], [2.248, 9.317, 13.99], [7.541, 5.536, 7.71], [2.897, 3.779, 6.594], [3.878, 1.235, 12.916], [0.413, 10.182, 5.77], [8.28, 0.438, 8.97], [5.178, 6.077, 16.372], [4.138, 5.215, 8.432], [7.196, 8.347, 6.158], [1.365, 5.375, 10.656], [7.141, 7.736, 11.705], [0.894, 8.092, 10.122], [10.258, 1.452, 10.847], [1.496, 9.521, 9.634], [5.193, 5.312, 13.796], [1.435, 9.415, 8.01], [3.192, 10.084, 6.121], [8.231, 4.339, 5.469], [9.93, 0.99, 12.353], [5.116, 2.912, 7.895], [6.744, 0.899, 8.684], [8.369, 6.511, 9.881], [7.1, 5.345, 6.151], [7.702, 2.66, 7.196], [7.386, 6.855, 8.654], [2.954, 9.756, 10.318], [7.171, 6.848, 5.471], [1.61, 3.794, 10.398], [4.531, 6.19, 9.662], [4.107, 2.248, 11.705], [5.352, 3.219, 12.171], [4.414, 10.36, 9.95], [8.099, 6.426, 11.487], [7.114, 9.265, 11.193], [1.708, 10.411, 6.753], [7.702, 8.119, 7.688], [9.097, 1.572, 5.38], [5.746, 6.508, 14.848], [7.336, 6.482, 14.842], [4.488, 10.1, 8.35], [6.295, 1.896, 7.493], [1.756, 7.308, 12.385], [0.65, 0.302, 10.138], [5.653, 8.899, 6.176], [4.717, 10.113, 6.741], [10.487, 3.394, 6.683], [2.912, 3.268, 11.208], [1.802, 6.924, 10.809], [3.24, 7.086, 10.036], [4.68, 5.899, 24.619], [1.12, 5.768, 20.792], [5.017, 5.851, 19.282], [6.118, 9.402, 23.093], [10.106, 2.615, 19.282], [3.519, 9.677, 20.547], [2.036, 5.244, 15.669], [4.975, 0.603, 20.458], [10.428, 5.938, 19.16], [6.37, 9.558, 20.949], [3.452, 1.938, 19.9], [6.316, 5.874, 20.934], [2.238, 5.901, 24.568], [0.868, 2.401, 23.087], [9.93, 9.4, 24.619], [5.004, 0.652, 22.801], [4.956, 2.492, 16.741], [3.451, 1.195, 17.447], [1.988, 0.151, 18.406], [10.252, 7.651, 22.805], [2.445, 7.759, 20.403], [5.005, 7.65, 22.806], [5.397, 0.646, 18.504], [10.254, 4.152, 22.803], [0.64, 3.568, 16.527], [2.238, 2.401, 24.561], [3.623, 5.796, 20.759], [8.784, 4.149, 24.196], [6.121, 2.4, 23.098], [7.756, 4.317, 20.407], [9.93, 5.9, 24.619], [7.417, 7.77, 20.338], [1.099, 9.268, 21.052], [5.004, 4.149, 22.805], [2.279, 0.648, 22.606], [0.657, 7.188, 14.745], [0.869, 5.902, 23.093], [2.238, 9.404, 24.566], [3.532, 4.148, 24.193], [7.489, 2.403, 24.575], [7.532, 4.146, 22.612], [1.16, 2.552, 20.868], [2.525, 4.124, 20.267], [6.583, 2.247, 17.933], [7.531, 0.656, 22.612], [8.765, 9.013, 19.679], [7.531, 7.65, 22.611], [4.679, 9.4, 24.617], [3.532, 0.649, 24.191], [6.202, 2.132, 20.954], [6.118, 5.899, 23.095], [10.388, 0.64, 19.821], [3.533, 7.649, 24.195], [7.488, 9.404, 24.566], [9.075, 4.34, 18.764], [2.282, 4.152, 22.607], [8.189, 1.628, 18.837], [8.783, 7.65, 24.195], [9.932, 2.399, 24.616], [10.252, 0.65, 22.801], [8.929, 2.778, 20.936], [3.67, 4.493, 18.523], [4.679, 2.398, 24.62], [3.858, 10.21, 16.284], [2.398, 2.592, 16.365], [1.865, 0.555, 20.424], [7.489, 5.902, 24.568], [0.183, 6.152, 16.919], [8.806, 6.207, 20.349], [2.281, 7.65, 22.611], [0.869, 9.401, 23.091], [8.784, 0.65, 24.196], [8.847, 0.348, 14.623], [1.071, 4.16, 18.72], [4.281, 10.002, 14.14], [7.52, 1.581, 16.276], [10.353, 9.654, 18.238], [6.559, 9.939, 15.409], [7.84, 0.137, 15.826], [8.664, 9.844, 16.847], [3.954, 4.276, 16.3], [4.678, 8.267, 17.033], [9.251, 5.776, 14.363], [6.329, 7.394, 18.722], [4.958, 7.91, 14.686], [1.406, 6.609, 16.041], [6.374, 4.104, 18.888], [10.182, 9.011, 13.199], [2.38, 7.606, 16.549], [8.331, 0.526, 20.65], [10.412, 2.011, 17.389], [3.758, 7.47, 18.871], [9.999, 3.932, 15.047], [0.88, 7.715, 19.004]]}, "structure_after_r2SCAN": {"cell_angstrom": [10.5, 10.5, 30.0], "elements": "Si O O O O O O O O O Si O Si O O Si Si Si O O O O Si O O O O O Si O O Si O O O Si Si O O O O O O O O Si O Si O O Si Si Si O Si Si Si Si O O Si O O Si O O O Si O O Si O O O Hf Hf Hf O O Hf Hf O O O O Hf O O O Hf O O Hf O O O Hf O O Hf Hf Hf O Hf O O O O Hf O Hf O O O Hf Hf O O O O Hf O Hf O Hf O O O O Hf O O O O O O O Hf O O O O Hf Hf O O Sm O Sm O P O Sm Sm Sm O O P O O O Sm O O O O", "tags": "1011111110001011000010010010010011111100010010001011111110001100110001112112111111112222111212121212212112212222211121222121221212221121112112221111111111111111111111", "positions_angstrom": [[5.664, 4.85, 12.197], [1.604, 3.578, 8.79], [8.947, 1.599, 9.876], [0.378, 2.961, 10.98], [7.22, 5.167, 11.918], [8.063, 9.617, 9.919], [7.7, 10.108, 12.463], [4.791, 5.582, 11.071], [5.536, 9.687, 10.91], [5.848, 6.997, 9.153], [1.526, 3.075, 7.257], [8.261, 9.441, 5.526], [9.207, 10.265, 13.063], [1.726, 1.472, 7.192], [9.471, 6.358, 12.268], [1.122, 8.353, 13.365], [8.939, 3.014, 6.172], [4.393, 4.19, 7.199], [9.164, 0.213, 7.649], [5.529, 4.785, 6.141], [4.449, 1.477, 10.272], [5.599, 0.946, 6.355], [9.341, 0.075, 6.032], [2.099, 9.483, 13.822], [7.541, 5.536, 7.71], [2.897, 3.779, 6.594], [3.761, 1.422, 12.82], [0.413, 10.182, 5.77], [8.28, 0.438, 8.97], [5.368, 6.255, 16.253], [4.138, 5.215, 8.432], [7.196, 8.347, 6.158], [1.312, 5.436, 10.584], [7.15, 7.757, 11.666], [0.868, 8.153, 10.127], [10.255, 1.492, 10.824], [1.491, 9.566, 9.63], [5.231, 5.359, 13.733], [1.435, 9.415, 8.01], [3.192, 10.084, 6.121], [8.231, 4.339, 5.469], [9.906, 0.995, 12.31], [5.116, 2.912, 7.895], [6.744, 0.899, 8.684], [8.408, 6.551, 9.848], [7.1, 5.345, 6.151], [7.702, 2.66, 7.196], [7.386, 6.855, 8.654], [2.952, 9.791, 10.326], [7.171, 6.848, 5.471], [1.576, 3.857, 10.373], [4.505, 6.228, 9.632], [4.09, 2.367, 11.6], [5.374, 3.281, 12.062], [4.406, 10.402, 9.938], [8.132, 6.458, 11.451], [7.104, 9.292, 11.196], [1.708, 10.411, 6.753], [7.702, 8.119, 7.688], [9.097, 1.572, 5.38], [5.819, 6.633, 14.696], [7.389, 6.619, 14.599], [4.488, 10.1, 8.35], [6.295, 1.896, 7.493], [1.846, 7.334, 12.324], [0.67, 0.372, 10.094], [5.653, 8.899, 6.176], [4.717, 10.113, 6.741], [10.487, 3.394, 6.683], [2.929, 3.411, 11.124], [1.791, 6.965, 10.747], [3.205, 7.128, 9.936], [4.918, 5.914, 24.457], [1.266, 5.62, 20.726], [5.257, 5.896, 19.065], [6.357, 9.418, 22.931], [10.342, 2.641, 19.171], [3.841, 9.753, 20.442], [2.092, 5.561, 15.896], [5.256, 0.682, 20.301], [10.593, 5.958, 19.146], [6.644, 9.551, 20.753], [3.746, 2.022, 19.846], [6.5, 5.857, 20.759], [2.477, 5.916, 24.406], [1.107, 2.417, 22.925], [10.169, 9.416, 24.457], [5.242, 0.667, 22.639], [5.191, 2.616, 16.518], [3.718, 1.308, 17.221], [2.404, 0.202, 18.28], [10.491, 7.667, 22.643], [2.854, 7.828, 20.276], [5.244, 7.665, 22.644], [5.617, 0.71, 18.306], [10.493, 4.167, 22.641], [0.876, 3.579, 16.458], [2.477, 2.417, 24.399], [3.827, 5.886, 20.561], [9.023, 4.165, 24.034], [6.36, 2.416, 22.936], [7.922, 4.202, 20.268], [10.169, 5.916, 24.457], [7.695, 7.705, 20.216], [1.396, 9.312, 20.866], [5.243, 4.165, 22.643], [2.518, 0.664, 22.444], [0.74, 7.278, 14.634], [1.108, 5.917, 22.931], [2.477, 9.42, 24.404], [3.77, 4.164, 24.031], [7.728, 2.419, 24.413], [7.771, 4.162, 22.45], [1.412, 2.577, 20.699], [2.748, 4.187, 20.103], [6.817, 2.314, 17.73], [7.77, 0.672, 22.45], [9.171, 8.788, 19.566], [7.77, 7.666, 22.449], [4.918, 9.415, 24.455], [3.771, 0.664, 24.029], [6.459, 2.245, 20.802], [6.357, 5.915, 22.933], [10.714, 0.641, 19.575], [3.772, 7.665, 24.032], [7.727, 9.42, 24.404], [9.283, 4.342, 18.656], [2.52, 4.168, 22.445], [8.372, 1.738, 18.726], [9.022, 7.666, 24.033], [10.171, 2.415, 24.454], [10.491, 0.666, 22.639], [9.201, 2.741, 20.828], [3.887, 4.538, 18.364], [4.918, 2.414, 24.458], [4.083, 10.375, 16.026], [2.602, 2.67, 16.16], [2.153, 0.616, 20.282], [7.728, 5.917, 24.406], [0.062, 6.554, 16.873], [8.998, 6.097, 20.345], [2.52, 7.666, 22.449], [1.108, 9.416, 22.929], [9.023, 0.666, 24.034], [9.041, 0.139, 14.606], [1.259, 4.226, 18.545], [4.188, 10.032, 13.856], [7.751, 1.549, 16.108], [10.886, 9.452, 18.057], [6.876, 9.727, 15.674], [8.129, 0.069, 15.883], [9.01, 9.948, 16.944], [4.116, 4.419, 15.997], [5.257, 8.552, 16.954], [9.373, 5.845, 14.375], [6.69, 7.376, 18.549], [5.027, 8.004, 14.477], [1.36, 6.9, 16.073], [6.594, 4.146, 18.661], [10.152, 8.945, 12.948], [2.138, 8.081, 16.52], [8.66, 0.415, 20.457], [10.658, 2.033, 17.275], [4.127, 7.61, 18.703], [10.156, 3.967, 15.047], [1.322, 7.547, 19.005]]}, "notes_on_the_results": {"known_limit": "Where our DFT code holds a lanthanide's 4f shell in the core, it uses pslibrary's PAW files with an added f projector. That projector was set by agreement with VASP, so a repeat in VASP isn't wholly independent. "}, "run_times": ["melt and quench of 2 cells with the learned potential PET-MAD, 64 runs (166 atoms): 2,978 to 6,451 s each on 4 vCPUs (AMD EPYC, Intel Xeon).", "r²SCAN relaxation in our DFT code, 128 runs (166 atoms): 169 to 1,270 s each on 16 vCPUs (AMD EPYC, Intel Xeon).", "HSE06 single point in our DFT code, 3 runs (166 atoms): 434 to 578 s each on 16 vCPUs (AMD EPYC)."]}